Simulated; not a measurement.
{"formula": "C9H14O5", "space_group": "P2_1", "property": "Bader charges", "method": {"name": "r²SCAN+rVV10, with Bader's analysis of the density", "program": "our DFT code", "known_error": "In our tests on over 100 crystals, our DFT code's and VASP's mean charges of an element differed by 0.01 e in the median, and by about 0.3 e at most, in perchlorates, where our DFT code's match a calculation with all the electrons."}, "notes": ["Sites are numbered by element in the order of the structure's list, and are given only where an element's atoms differ by 0.05 e or more.", "A Bader charge is not an oxidation state: in a salt it's usually smaller, and in an alloy it also counts how the atoms share the space.", "Our own script averages the atoms' charges, and gives any maximum of the density on a bond between two like atoms of a non-metal or metalloid to those atoms.", "The remaining notes are on the crystal's structure and ground state.", "In a crystal of molecules, the gap in r²SCAN+rVV10 was typically 35 to 45% narrower than by G₀W₀ in our tests."], "values": {"mean_charges_e": {"C": 0.5, "H": 0.09, "O": -1.15}, "charges_of_unlike_sites_e": {"C1": 0.41, "C2": 0.51, "C3": -0.05, "C4": 0.97, "C5": -0.01, "C6": 0.5, "C7": 1.64, "C8": 0.56, "C9": -0.03, "H1": 0.08, "H2": 0.04, "H3": 0.09, "H4": 0.06, "H5": 0.01, "H6": 0.02, "H7": 0.04, "H8": 0.08, "H9": 0.05, "H10": 0.03, "H11": 0.06, "H12": 0.63, "H13": 0.05, "H14": 0.04, "O1": -1.1, "O2": -1.14, "O3": -1.17, "O4": -1.11, "O5": -1.25}, "mean_basin_volumes_Å3": {"C": 7.1, "H": 6.3, "O": 15.1}}, "structure": {"cell": {"a": 7.537, "b": 6.154, "c": 10.347, "beta": 102}, "sites": [["C", "2a", 0.0342, 0, 0.1296], ["C", "2a", 0.0904, 0.1963, 0.2157], ["C", "2a", 0.2221, 0.4593, 0.4689], ["C", "2a", 0.2392, 0.2219, 0.4338], ["C", "2a", 0.2833, 0.0751, 0.5526], ["C", "2a", 0.2919, 0.2577, 0.2263], ["C", "2a", 0.3443, 0.8895, 0.1457], ["C", "2a", 0.3828, 0.1315, 0.1311], ["C", "2a", 0.4154, 0.6762, 0.8431], ["H", "2a", 0.0006, 0.0447, 0.0255], ["H", "2a", 0.0003, 0.3321, 0.1772], ["H", "2a", 0.081, 0.4195, 0.8434], ["H", "2a", 0.119, 0.4789, 0.5279], ["H", "2a", 0.1844, 0.5598, 0.3803], ["H", "2a", 0.1765, 0.0861, 0.6091], ["H", "2a", 0.295, 0.9076, 0.5214], ["H", "2a", 0.3092, 0.431, 0.209], ["H", "2a", 0.3519, 0.5171, 0.5258], ["H", "2a", 0.3544, 0.5917, 0.9157], ["H", "2a", 0.3496, 0.6222, 0.7445], ["H", "2a", 0.3826, 0.2085, 0.9458], ["H", "2a", 0.4107, 0.1249, 0.6163], ["H", "2a", 0.394, 0.8508, 0.8504], ["O", "2a", 0.0772, 0.1461, 0.3476], ["O", "2a", 0.1743, 0.8333, 0.1474], ["O", "2a", 0.2927, 0.1931, 0.001], ["O", "2a", 0.3747, 0.1953, 0.3569], ["O", "2a", 0.4577, 0.7465, 0.1542]], "relaxed_in": "r²SCAN+rVV10", "starting_structure": "a measured one from the Crystallography Open Database"}, "ground_state": {"method": "r²SCAN+rVV10", "program": "our DFT code", "energy_above_hull_meV_per_atom": 191, "magnetic_order": "none"}, "notes_on_the_results": {"notes": ["The basins leave out 3% of the cell, where the density is under 0.001 electrons per bohr³.", "The remaining notes are on the crystal's structure and ground state.", "Its volume ends 5% smaller than in the measured structure from which it began. The calculation leaves out thermal and zero-point expansion."]}, "run_times": {"this_property": ["Our DFT code, r²SCAN+rVV10 single point with Bader charges (56 atoms, 80 k-points): 71 s on 16 vCPUs (Intel Xeon)."]}}